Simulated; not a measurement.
{"formula": "Y2Se3", "space_group": "C2/m", "property": "Seebeck coefficient against doping and temperature", "of": {"carriers": "electrons"}, "method": {"name": "Boltzmann equation at a constant relaxation time, on r²SCAN's bands with spin–orbit coupling and without rVV10", "program": "The DFT code and BoltzTraP2 26.3.1", "known_error": "In our only tests with gaps over 1 eV in r²SCAN, on three oxides and TiCoSb, whose gaps reach 2.2 eV, it fell short of all 14 measured coefficients, typically by a third."}, "notes": ["BoltzTraP2 interpolated the bands from 361 k-points that symmetry leaves distinct, and misses further points near the edges by about 3 meV.", "Each mass is that of one parabolic band with as many electrons and the same conductivity or Seebeck coefficient.", "The values without an axis are for grains of all orientations side by side. In so low a symmetry the axes are the conductivity's principal ones, which are found anew at each doping and temperature.", "While one sign of carrier conducts, the coefficient depends on how the relaxation time changes with energy, and not on its length. The second set of values has scattering in proportion to the density of states, which in doped crystals missed measurements by more, nearly always falling short, and sometimes had the wrong sign.", "The highest power factor is sought among the dopings of 10¹⁷ to 10²¹ per cm³ that give the coefficient the carriers' own sign, and leave the Fermi level within 0.5 eV of the gap.", "Doping only moves the Fermi level in the static crystal's bands, which is crude at 10²¹ per cm³. Phonon drag and polarons are left out, and whether the crystal can be so doped or so heated isn't calculated.", "The remaining notes are on the crystal's structure and ground state.", "The gap in r²SCAN+rVV10 is typically 20 to 30% too narrow, by our tests."], "values": {"net_doping_per_cm3": [1e+18, 1e+19, 1e+20, 1e+21], "seebeck_coefficient_microvolt_per_K": {"300 K": [-480, -290, -129, -26], "600 K": [-587, -390, -203, -56], "900 K": [-640, -443, -249, -85]}, "seebeck_coefficient_with_scattering_by_density_of_states_microvolt_per_K": {"300 K": [-379, -196, -80, -10], "600 K": [-507, -313, -145, -28], "900 K": [-574, -377, -192, -47]}, "seebeck_coefficient_by_axis_microvolt_per_K": {"best conducting": {"300 K": [-468, -278, -124, -32], "600 K": [-582, -385, -202, -63], "900 K": [-641, -443, -252, -91]}, "second": {"300 K": [-467, -277, -122, -23], "600 K": [-575, -378, -193, -52], "900 K": [-629, -431, -239, -82]}, "third": {"300 K": [-535, -337, -146, -22], "600 K": [-612, -414, -218, -51], "900 K": [-654, -456, -259, -81]}}, "conductivity_over_relaxation_time_1e18_per_ohm_m_s": {"300 K": [0.068, 0.67, 6.5, 52], "600 K": [0.064, 0.64, 6.2, 50], "900 K": [0.06, 0.59, 5.8, 48]}, "conductivity_over_relaxation_time_by_axis_1e18_per_ohm_m_s": {"best conducting": {"300 K": [0.086, 0.84, 7.5, 62], "600 K": [0.075, 0.74, 7.1, 60], "900 K": [0.069, 0.69, 6.7, 58]}, "second": {"300 K": [0.08, 0.78, 7.0, 49], "600 K": [0.068, 0.68, 6.4, 46], "900 K": [0.06, 0.6, 5.8, 43]}, "third": {"300 K": [0.038, 0.4, 5.0, 46], "600 K": [0.048, 0.49, 5.1, 44], "900 K": [0.049, 0.5, 5.0, 43]}}, "undoped_seebeck_coefficient_microvolt_per_K": {"900 K": -321}, "undoped_seebeck_coefficient_with_scattering_by_density_of_states_microvolt_per_K": {"900 K": -294}, "undoped_seebeck_coefficient_by_axis_microvolt_per_K": {"best conducting": {"900 K": -391}, "second": {"900 K": -334}, "third": {"900 K": -220}}, "undoped_conductivity_over_relaxation_time_1e18_per_ohm_m_s": {"900 K": 0.00089}, "undoped_conductivity_over_relaxation_time_by_axis_1e18_per_ohm_m_s": {"best conducting": {"900 K": 0.00098}, "second": {"900 K": 0.00088}, "third": {"900 K": 0.0008}}, "undoped_carriers_of_each_sign_per_cm3": {"900 K": 9700000000000000.0}, "fermi_level_above_the_conduction_band_bottom_eV": {"300 K": [-0.07, 0.0, 0.08, 0.33], "600 K": [-0.21, -0.09, 0.05, 0.32], "900 K": [-0.37, -0.19, 0.0, 0.31]}, "conductivity_mass_in_electron_masses": {"300 K": [0.42, 0.42, 0.43, 0.54], "600 K": [0.44, 0.44, 0.45, 0.56], "900 K": [0.47, 0.47, 0.48, 0.59]}, "seebeck_mass_in_electron_masses": {"300 K": [0.9, 0.94, 1.1, 0.87], "600 K": [1.0, 1.0, 1.1, 0.95], "900 K": [1.0, 1.0, 1.0, 1.0]}, "highest_power_factor_over_relaxation_time_1e10_W_per_m_K2_s": {"300 K": 11, "600 K": 28, "900 K": 45}, "doping_at_that_power_factor_per_cm3": {"300 K": 1e+20, "600 K": 2e+20, "900 K": 3e+20}, "seebeck_coefficient_at_that_power_factor_microvolt_per_K": {"300 K": -120, "600 K": -145, "900 K": -157}, "gap_of_these_bands_eV": 1.46}, "structure": {"cell": {"a": 7.066, "b": 12.226, "c": 6.989, "beta": 109.53}, "sites": [["Y", "2a", 0, 0, 0], ["Y", "2d", 0, 0.5, 0.5], ["Y", "4g", 0, 0.3316, 0], ["Se", "4i", 0.2584, 0, 0.7535], ["Se", "8j", 0.2491, 0.3364, 0.7547]], "relaxed_in": "r²SCAN+rVV10", "starting_structure": "a calculated one from the Alexandria database"}, "ground_state": {"method": "r²SCAN+rVV10", "program": "dft", "energy_above_hull_meV_per_atom": 0, "magnetic_order": "none"}, "notes_on_the_results": {"notes": ["The bands have a gap of 1.46 eV, against a gap of 1.58 eV without spin–orbit coupling.", "Within 0.3 eV of their bottom, the conduction bands have minima at the zone-boundary point k = (0, 1, 0) (one valley) and at the zone-boundary point k = (0.5, 0.5, −0.5) (2 valleys, 0.04 eV higher). Here k is in the reciprocal axes of the conventional cell. Valleys with a barrier of under 15 meV between them count as one.", "The undoped values hang on the gap, and the coefficient above all on the assumption that electrons and holes have the same relaxation time. At 900 K they hold only for a perfect crystal, since a real one's defects can outnumber so few carriers. At 300 and 600 K the gap is too wide for the sums to give them."]}, "run_times": {"this_property": ["r²SCAN single point, 2 runs (10 atoms): 11 s (36 k-points) and 23 s (135 k-points) on 4 vCPUs (AMD EPYC).", "r²SCAN single point with band energies, 2 runs (10 atoms, 36 k-points): 9 s (bands at 10 k-points) and 20 s (bands at 65 k-points) on 4 vCPUs (AMD EPYC).", "r²SCAN+SOC single point with band energies, 3 runs (10 atoms, 36 k-points): from 25 s (bands at 46 k-points) to 1.9 min (bands at 170 k-points) on 16 vCPUs (Intel Xeon), summing to 3.8 min.", "BoltzTraP2, band interpolation and Boltzmann transport (10 atoms, 8 bands, 361 irreducible k-points): 5 s on 4 vCPUs (AMD EPYC).", "BoltzTraP2, band interpolation and search for valleys (10 atoms, 8 bands, 361 irreducible k-points): 3 s on 4 vCPUs (AMD EPYC).", "Together these used 66 vCPU-minutes."]}}